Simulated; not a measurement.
{"formula": "YSc2IO8", "space_group": "Cmmm", "property": "refractive index and optical absorption", "method": {"name": "r²SCAN by independent particles, moved to HSE06's gap, without excitons, local fields, phonons or spin–orbit coupling", "program": "dft", "known_error": "In our tests on 54 crystals with direct gaps over 1.2 eV, it missed the refractive index measured below the gap by 3% on average, while Abbe numbers were about a quarter too high, and absorption near the edge was often only half the measured."}, "notes": ["If p, d or f levels of I form a band edge, spin–orbit coupling mixes them, which can brighten a weak or forbidden transition, though not one that parity forbids, and can shrink the spread between polarisations.", "The onsets share the error of HSE06's gap. In our tests on 150 semiconductors to which it gave 1 to 4 eV, HSE06 missed the measured gap by 0.3 eV on average, and was up to about 1 eV too narrow in ionic ones.", "Coordinates of k are in the reciprocal axes of the conventional cell.", "The remaining notes are on the crystal's structure and ground state.", "The gap in r²SCAN is typically 20 to 30% too narrow, by our tests."], "structure": {"cell": {"a": 6.773, "b": 6.788, "c": 6.555}, "sites": [["Y", "2a", 0, 0, 0], ["Sc", "4l", 0, 0.5, 0.2424], ["I", "2d", 0, 0, 0.5], ["O", "4i", 0, 0.3177, 0], ["O", "4j", 0, 0.2773, 0.5], ["O", "8o", 0.1895, 0, 0.2899]], "relaxed_in": "r²SCAN", "starting_structure": "a calculated one from the Alexandria database"}, "values": {"refractive_index_at_long_wavelengths": 1.95, "electronic_permittivity": 3.79, "refractive_index_at_589_nm": 1.98, "refractive_index_at_589_nm_by_polarisation": {"along a": 1.92, "along b": 1.99, "along c": 2.04}, "birefringence_at_long_wavelengths": 0.112, "birefringence_at_589_nm": 0.116, "abbe_number": 34, "onset_of_direct_absorption_at_1_per_μm_eV": 3.77, "onset_above_band_gap_eV": 0.48, "onset_of_direct_absorption_at_10_per_μm_eV": 4.97, "direct_absorption_at_589_nm_per_μm": 0, "efficiency_of_an_ideal_solar_cell_0.5_μm_thick_by_direct_absorption_percent": 0.7}, "ground_state": {"method": "r²SCAN", "program": "dft", "energy_above_hull_meV_per_atom": 34, "magnetic_order": "none"}, "notes_on_the_results": {"notes": ["Every transition is moved up by 1.07 eV, which makes the least direct gap 3.40 eV, as in HSE06. The band gap in HSE06 is 3.29 eV, and without phonons nothing is absorbed between the two.", "The transition across r²SCAN's least direct gap, at the zone-boundary point k = (0, 1, 0), is weak: its Kane energy 2|p|²/m is 0.18 eV, as a mean over polarisations (0.00 along a, 0.54 along b and 0.00 along c). No transition at that point up to 3.0 eV higher has a mean Kane energy of 1 eV.", "Direct absorption that is under 1 per μm, but can still matter in a thick piece, begins at the least direct gap of 3.40 eV.", "Some polarisation reaches 1 per μm at 3.43 eV, and at 4.38 eV all of them do, a spread of 0.95 eV. By axis, it is first reached at 4.38 eV along a, 3.43 eV along b and 4.27 eV along c. In between, the strongest absorption falls back to 1.3 per μm, at 3.67 eV.", "Up to 10 eV, the mean ε₂, smoothed by 0.1 eV, has peaks of 3.8 at 7.1 eV and 5.6 at 9.1 eV."]}, "run_times": {"this_property": ["HSE06 single point with band energies (12 atoms, 64 k-points, bands at 1 k-point): 12 s on 16 vCPUs (Intel Xeon).", "r²SCAN single point with independent-particle optics (12 atoms, 96 k-points, 48-point k-mesh for the optics, 99 bands, k·p interpolation between the k-points): 62 s on 4 vCPUs (Intel Xeon).", "r²SCAN single point with independent-particle optics (12 atoms, 96 k-points, 1 k-point for the optics, 33 empty bands): 18 s on 4 vCPUs (Intel Xeon).", "Together these used 8.5 vCPU-minutes."]}}